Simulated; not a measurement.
{"material": "amorphous Ge₂₇As₁₈Se₅₅", "family": "infrared chalcogenide glasses", "design": {"base": "Se", "second": "Ge", "second_percent": 27, "third": "As", "third_percent": 18, "fourth": null, "fourth_percent": 0}, "nominal_atomic_percent": {"As": 18.0, "Ge": 27.0, "Se": 55.0}, "method": "One cell of this glass, which learned potentials quenched from the melt and DFT then relaxed. One cell's values scatter about the glass's. The melts were cooled under a load, which was chosen to bring six trial glasses near their measured densities. So fast a quench leaves more disorder than a real glass has, and the composition may really crystallise or unmix. VASP then calculated the cells in r²SCAN+rVV10 at one k-point, without spin. A cell counts as relaxed if no force is over 0.15 eV/Å. A learned potential proposes how the ions follow a strain or a field, and directions in which it slides are pinned. That can leave one cell's modulus a fifth too high. The moduli are Voigt's averages, an upper bound. Neighbours are counted within 0.4 Å of the sum of their covalent radii but not across four-membered rings, and their means are over the atoms. The mean bond length averages each kind of bond's median. The formation energy is from the elements' crystals and molecules, whose runs had their own cutoff and k-meshes, with no correction. The electrons' responses are plain r²SCAN's. The spectrum is of independent electrons on a finer mesh, with the empty bands raised by HSE06's shift. Tauc's line is fitted where α is 100,000 to 400,000 per cm. The index is at 1550 nm, from that spectrum alone. The index leaves out the defects' absorption, below the Tauc gap or under 0.25 eV in r²SCAN. A nearly gapless cell's index can be a fifth from the others'.", "check_against_measurements": {"summary": "Against measurements on chalcogenide films and glasses, this method's mean error, and its root-mean-square error in a change, were: density 3% low and 4% (32 cases, and 1 with no value); Young's modulus 14% low and 20% (32 cases); index 7% high and 11% (18 cases); dielectric constant κ 4% high and 24% (8 cases, and 2 with no value); Tauc gap 22% low and 29% (27 cases). Over amorphous materials of all sorts, they were 1% high and 2% for 50 bond lengths, and 1% high and 13% for 53 coordination numbers. Between like materials the Tauc gap did no better than predicting no change. There were too few cases to judge dielectric constant κ. No formation energy or thermal conductivity was compared.", "properties": {"density": {"bar": "met", "least_change_taken_as_resolved": "10%"}, "Young's modulus": {"bar": "missed, with an error in a change of 20%, against a bar of 13% and 44% for predicting no change", "least_change_taken_as_resolved": "22%"}, "refractive index": {"bar": "missed, with an error in a change of 11%, against a bar of 3.5% and 22% for predicting no change", "least_change_taken_as_resolved": "13%"}, "mean bond length": {"bar": "missed, with an error in a change of 2.7% among films, against a bar of 2% and 22% for predicting no change", "least_change_taken_as_resolved": "4%"}, "mean coordination number": {"bar": "missed, with an error in a change of 13% (15% among films), against a bar of 10% and 69% for predicting no change", "least_change_taken_as_resolved": "17%"}}, "failed": {"Tauc gap, between like materials": "an error in a change of 29%, against a bar of 9% and 24% for predicting no change"}}, "atoms_in_the_cell": {"As": 18, "Ge": 27, "Se": 55}, "density_g_per_cm3": 4.303, "youngs_modulus_gpa": 18.9, "mean_coordination": 2.68, "mean_bond_length_angstrom": 2.408, "formation_energy_ev_per_atom": -0.144, "bulk_modulus_gpa": 15.364, "shear_modulus_gpa": 7.297, "failures": [], "structure_from_the_learned_potential": {"cubic_cell_side_angstrom": 14.285, "positions_angstrom": {"As": [[7.231, 11.115, 10.108], [5.179, 11.771, 6.059], [5.491, 4.281, 3.021], [10.433, 4.621, 0.895], [9.112, 9.027, 13.64], [1.735, 11.322, 0.834], [12.908, 1.892, 7.468], [9.713, 10.876, 9.719], [7.247, 3.689, 4.687], [14.112, 5.511, 0.897], [3.809, 12.336, 4.03], [2.513, 0.511, 5.954], [2.633, 8.742, 10.269], [0.1, 9.127, 12.522], [10.835, 4.116, 5.939], [12.715, 4.385, 7.554], [9.548, 10.542, 7.252], [11.91, 11.206, 6.878]], "Ge": [[4.236, 6.895, 10.087], [7.89, 7.77, 9.334], [4.653, 1.194, 4.909], [0.112, 12.83, 1.954], [10.169, 14.144, 6.998], [2.698, 5.653, 13.302], [7.533, 12.665, 0.13], [11.661, 12.312, 4.638], [11.284, 2.176, 9.287], [0.73, 1.81, 8.632], [6.363, 1.255, 12.435], [2.104, 1.853, 11.748], [10.077, 6.381, 6.523], [0.927, 1.809, 0.522], [1.933, 7.244, 7.485], [7.203, 9.57, 12.128], [7.882, 2.53, 1.226], [11.427, 10.95, 1.25], [1.529, 12.503, 12.926], [11.305, 6.939, 3.455], [4.226, 0.628, 11.204], [3.211, 13.623, 8.003], [4.626, 10.126, 3.314], [5.869, 9.257, 1.292], [3.447, 6.972, 2.506], [9.783, 2.551, 12.478], [13.692, 7.78, 5.912]], "Se": [[9.632, 11.39, 13.618], [7.651, 3.045, 11.516], [0.104, 9.599, 0.571], [2.38, 2.599, 7.121], [3.739, 12.723, 12.033], [1.593, 0.419, 2.289], [0.97, 9.347, 6.791], [3.9, 4.876, 11.191], [5.087, 0.424, 9.032], [14.012, 12.01, 4.134], [8.377, 12.587, 6.878], [9.267, 1.758, 8.08], [4.881, 6.253, 4.254], [2.815, 2.903, 13.812], [11.962, 13.152, 8.225], [6.509, 9.496, 8.521], [2.538, 8.991, 3.307], [7.667, 13.596, 12.158], [0.893, 5.899, 5.849], [2.477, 8.642, 12.628], [5.899, 9.606, 5.245], [0.096, 11.288, 11.455], [9.783, 1.451, 0.298], [12.984, 8.567, 3.799], [9.931, 8.551, 10.262], [4.806, 7.263, 0.568], [1.24, 13.858, 9.322], [12.41, 13.253, 0.815], [1.032, 7.019, 9.686], [1.901, 5.2, 2.21], [4.253, 6.679, 7.669], [11.039, 6.972, 1.103], [0.664, 3.246, 10.516], [8.16, 8.766, 1.559], [6.129, 2.383, 6.341], [3.678, 2.797, 3.485], [9.266, 7.401, 4.553], [8.189, 1.841, 3.466], [5.662, 13.776, 3.532], [6.528, 7.269, 11.318], [8.022, 4.879, 0.994], [5.853, 1.6, 0.447], [5.694, 10.716, 13.682], [0.365, 0.41, 12.796], [8.14, 5.925, 7.914], [12.182, 4.81, 4.083], [3.52, 11.29, 7.789], [0.253, 5.568, 12.85], [13.457, 3.171, 1.284], [10.029, 11.38, 3.251], [11.077, 0.333, 4.864], [11.201, 1.018, 11.354], [10.8, 4.692, 12.795], [11.886, 7.643, 7.529], [11.416, 4.505, 9.592]]}}, "structure_relaxed_by_dft": {"cubic_cell_side_angstrom": 14.347, "positions_angstrom": {"As": [[7.19, 10.969, 10.167], [5.111, 11.976, 6.038], [5.417, 4.205, 2.957], [10.469, 4.61, 0.845], [9.217, 9.177, 13.712], [1.569, 11.402, 0.823], [13.113, 1.847, 7.603], [9.675, 10.877, 9.796], [7.257, 3.611, 4.563], [14.191, 5.472, 0.872], [3.731, 12.418, 3.984], [2.555, 0.522, 6.099], [3.044, 8.513, 9.931], [0.566, 9.079, 12.306], [10.844, 3.99, 5.979], [12.838, 4.353, 7.493], [9.462, 10.643, 7.299], [11.825, 11.29, 6.953]], "Ge": [[4.389, 6.59, 9.035], [8.005, 7.592, 9.653], [4.647, 1.188, 4.924], [14.262, 12.866, 1.97], [10.189, 14.267, 7.191], [2.827, 5.807, 13.451], [7.478, 12.709, 0.055], [11.588, 12.418, 4.728], [11.459, 2.249, 9.368], [0.857, 1.85, 8.843], [6.428, 1.238, 12.409], [2.84, 2.84, 11.659], [9.932, 6.19, 6.638], [0.851, 1.645, 0.301], [1.751, 7.55, 7.101], [7.277, 9.485, 12.228], [7.932, 2.444, 1.187], [11.3, 11.039, 1.513], [1.479, 12.726, 13.058], [11.071, 6.914, 3.518], [4.234, 0.808, 11.288], [3.273, 13.616, 8.106], [4.691, 10.258, 3.298], [5.888, 9.35, 1.286], [3.473, 6.977, 2.667], [9.85, 2.59, 12.502], [13.324, 7.894, 5.921]], "Se": [[9.731, 11.518, 13.812], [7.711, 3.074, 11.585], [0.123, 9.572, 0.248], [2.504, 2.619, 7.303], [3.785, 13.346, 12.799], [1.451, 0.348, 2.199], [0.329, 9.452, 7.094], [4.181, 4.771, 11.527], [5.183, 0.203, 9.198], [13.906, 11.991, 4.158], [8.341, 12.761, 7.098], [9.371, 1.897, 8.22], [4.788, 6.031, 4.407], [2.793, 2.871, 14.058], [11.951, 13.172, 8.385], [6.628, 9.221, 8.628], [2.64, 9.037, 3.456], [7.751, 13.623, 12.152], [0.612, 6.202, 5.523], [2.941, 8.382, 12.352], [6.224, 10.031, 5.098], [0.728, 11.265, 11.316], [9.896, 1.485, 0.26], [12.538, 8.753, 3.87], [10.065, 8.584, 10.407], [4.905, 7.249, 0.765], [1.37, 13.946, 9.495], [12.187, 13.355, 1.067], [1.761, 6.489, 9.286], [1.932, 5.217, 2.212], [3.988, 8.023, 6.875], [10.999, 6.96, 1.143], [0.708, 3.288, 10.711], [8.188, 8.816, 1.533], [6.179, 2.381, 6.293], [3.629, 2.696, 3.425], [9.007, 7.179, 4.667], [8.167, 1.687, 3.414], [5.651, 13.825, 3.557], [6.809, 7.174, 11.708], [8.046, 4.812, 1.057], [5.934, 1.494, 0.39], [5.688, 10.689, 13.647], [0.095, 0.304, 12.835], [8.18, 5.691, 8.228], [12.062, 4.828, 4.048], [3.485, 11.266, 7.749], [0.367, 5.73, 12.925], [13.517, 3.141, 1.095], [9.826, 11.518, 3.462], [11.087, 0.375, 5.038], [11.312, 1.07, 11.408], [10.757, 4.789, 12.794], [11.634, 7.574, 7.596], [11.761, 4.574, 9.649]]}}, "run_times": ["melt and quench on a learned NEP in LAMMPS, and an anneal on PET-MAD-S 1.6, 6 runs (100 atoms): 1,079 to 1,319 s each on 4 vCPUs (AMD EPYC).", "r²SCAN+rVV10 relaxation in VASP, 6 runs (100 atoms): 514 to 2,154 s each on 16 vCPUs (AMD EPYC, Intel Xeon).", "r²SCAN response to a field in VASP, with no result: 119 s on 16 vCPUs (AMD EPYC).", "r²SCAN+rVV10 elastic constants in VASP, 6 runs (100 atoms): 656 to 2,423 s each on 16 vCPUs (AMD EPYC, Intel Xeon).", "HSE06 levels in VASP, 4 runs (100 atoms): 144 to 305 s each on 16 vCPUs (AMD EPYC).", "r²SCAN optical spectrum in VASP, 4 runs (100 atoms): 413 to 837 s each on 16 vCPUs (AMD EPYC, Intel Xeon).", "r²SCAN response to a field in VASP, 3 runs (100 atoms): 1,505 to 3,129 s each on 16 vCPUs (AMD EPYC, Intel Xeon).", "r²SCAN+rVV10 force constants in VASP, 3 runs (100 atoms): 502 to 707 s each on 16 vCPUs (AMD EPYC, Intel Xeon)."]}